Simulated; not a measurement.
{"formula": "NaS2", "space_group": "I-42d", "property": "lattice thermal conductivity", "of": {"temperature_K": 600}, "method": {"name": "the phonons' Boltzmann equation with three-phonon, four-phonon and isotope scattering, and wave-like tunnelling between branches, on forces from r²SCAN", "program": "The DFT code, phono3py 4.13 and FourPhonon 1.3, with our own scripts for the force constants", "known_error": "In our tests near 300 K, some in PBEsol, crystals that were too anharmonic for this method or had imaginary modes came out at 0.3 to 4 times the measured value."}, "notes": ["An element's sites are numbered in the order in which the structure lists them.", "Wavevectors q are in the reciprocal axes of the conventional cell.", "The remaining notes are on the crystal's structure and ground state.", "The gap in r²SCAN is typically 20 to 30% too narrow, by our tests."], "caution": "Some of these results are doubtful; see the notes after them.", "structure": {"cell": {"a": 9.622, "c": 11.714}, "sites": [["Na", "8c", 0, 0, 0.1747], ["Na", "8d", 0.2708, 0.25, 0.125], ["S", "16e", 0.0325, 0.2531, 0.2968], ["S", "16e", 0.1171, 0.6468, 0.6483]], "relaxed_in": "r²SCAN", "starting_structure": "a measured one from the Crystallography Open Database"}, "values": {"conductivity_W_per_m_K": null}, "ground_state": {"method": "r²SCAN", "program": "dft", "energy_above_hull_meV_per_atom": 0, "magnetic_order": "none"}, "notes_on_the_results": {"notes": ["The conductivity isn't settled, since in displacements as large as thermal motion's at 600 K the cubic forces are 36.8% of the harmonic ones, and we trust force constants of the lattice at rest only up to 30%. The fitted force constants give no imaginary phonon.", "Its phonons' widths are on average 18.5% of their frequencies, counting none as over 100%, where we trust this perturbation theory only up to 8%. Without four-phonon scattering, whose calculated rates are unsure once they are so high, the mean width would be 9.0%. The solution itself came to 0.49 W/(m K), as a mean over directions. That and the figures below may be far off, and count as no values. In our tests, crystals that were too anharmonic mostly came out at 0.4 to 0.9 times their measured conductivities, but CuI at 4 times. The force constants were fitted to the forces in 58 randomly displaced supercells, with Born charges found by perturbation theory with r²SCAN.", "By direction, the solution came to 0.54 W/(m K) in the plane of a and b, and 0.39 along c.", "The heat capacity is 1.79 MJ/(m³ K). In displacements as large as classical thermal motion's, the cubic forces are 37% of the harmonic ones. The strongest bonds set that figure, which says little of a loosely held atom. Over all the modes, most of which carry little heat, the phonons' widths are on average 18.5% of their frequencies, and would be 9.0% without four-phonon scattering. Four-phonon collisions make 31% of the scattering of those that carry the heat.", "Half of the heat is carried by phonons below 30 cm⁻¹, and nine tenths below 94, in a spectrum that reaches 471 and whose widest gap runs from 255 to 435. Half is carried by free paths of over 4.3 nm, in modes that hold 0.38% of the heat capacity. Half is carried by phonons that are faster than 2.0 km/s, and half by those that live longer than 1.4 ps. These medians follow whichever modes still carry the heat, so more scattering can raise them.", "By frequency, in steps of 20 cm⁻¹ from zero, the shares of the heat are 26, 45, 12, 6, 3, 2, 2 and 1%, with 4% above 160. By branch, counted from the lowest at each wavevector, the first 6 carry 20, 35, 22, 3, 2 and 1%, and the other 66 together 17%.", "These are the 8 modes with the largest shares of the heat on this mesh of 250 wavevectors, each with its number of equivalent wavevectors, its frequency, speed and lifetime, and their joint share: branch 2 at q = (1/5, 0, 0), ×4, 15 cm⁻¹, 2.2 km/s, 11 ps, 9.4%; branch 3 at q = (1/5, 0, 0), ×4, 28 cm⁻¹, 3.9 km/s, 2.4 ps, 6.8%; branch 2 at q = (1/5, 0, 1/5), ×8, 20 cm⁻¹, 2.1 km/s, 4.5 ps, 5.9%; branch 3 at q = (1/5, 0, 1/5), ×8, 35 cm⁻¹, 3.7 km/s, 1.4 ps, 5.5%; branch 3 at q = (0, 0, 1/5), ×2, 23 cm⁻¹, 3.9 km/s, 3.8 ps, 4.0%; branch 1 at q = (1/5, 0, 1/5), ×8, 19 cm⁻¹, 2.0 km/s, 2.8 ps, 3.5%; branch 1 at q = (1/5, 0, 0), ×4, 13 cm⁻¹, 2.0 km/s, 4.2 ps, 3.1%; branch 3 at q = (1/5, 1/5, 0), ×4, 39 cm⁻¹, 3.6 km/s, 1.3 ps, 2.6%. The modes nearest Γ also stand for the longer waves that the mesh misses, so their shares, and those of the lowest frequencies, depend on the mesh. The four-phonon rates are sampled at random, so the lifetime and share of a mode that is scattered mostly that way can be far off.", "It would be 14% higher without four-phonon scattering, the same with one isotope of each element, and the same by relaxation times. Tunnelling between modes gives 73% of it, or 0.36 W/(m K), which is left out of the shares of the heat above. Our own correction for the longest sound waves, which phono3py's mesh samples poorly, gives 5% of the conductivity. In grains of 100 nm, whose walls scatter every phonon, it is 0.48 W/(m K), or 98% as much. That includes 0.36 W/(m K) of tunnelling, which was calculated again with the walls' scattering added to the modes' widths. Of the heat in those grains, tunnelling aside, half is carried below 32 cm⁻¹ and nine tenths below 99, and the lowest three branches carry 76%. With tunnelling, the conductivity within such a grain is 0.53 W/(m K) along a, 0.53 along b and 0.38 along c. Tunnelling isn't calculated again for the mean values without four-phonon scattering and with one isotope of each element, but is held at 0.36 W/(m K).", "By the fitted force constants, the lowest optical mode at Γ is 45 cm⁻¹, with 56% of its kinetic energy on S (35% on S1 and 21% on S2) and 44% on Na (39% on Na1); and the lowest mode of the waves that double the cell, at q = (1/2, 0, 1/2), is 37 cm⁻¹, with 53% of its kinetic energy on S (35% on S1 and 18% on S2) and 47% on Na (35% on Na1 and 12% on Na2). Under 40 cm⁻¹ the fit can be off by tens of cm⁻¹, and can hide a weak instability. A mode can be low because its atoms are heavy, so these shares needn't show which atom is held most loosely.", "At 600 K its phonons are strongly damped. Heat then also shifts their frequencies, which is left out, and can change the value by a third or more.", "A separate calculation of its harmonic spectrum, by frozen waves, found no imaginary mode at its own wavevectors."]}, "run_times": {"this_property": ["Drawing of randomly displaced supercells: 2 s on 4 vCPUs (AMD EPYC).", "r²SCAN single point, 35 runs: from 23 s to 2.3 min (both of those: 72 atoms, 4 k-points) on 4 vCPUs, summing to 34 min.", "r²SCAN single point, 27 runs: from 8 s (72 atoms, 4 k-points) to 53 s (120 atoms, 12 k-points) on 16 vCPUs, summing to 9.1 min.", "r²SCAN DFPT permittivity and Born charges with their ground state (24 atoms, 3×3×3 k-mesh, further k-points of its own for the field's response): 29 s on 4 vCPUs (Intel Xeon 6975P-C).", "phono3py and FourPhonon, phonon Boltzmann transport with three-phonon scattering and randomly sampled four-phonon processes, after a fit of force constants to given forces (24 atoms, 250 three-phonon q-points): 3.0 min on 16 vCPUs (AMD EPYC).", "Together these used 5.6 vCPU-hours."]}}